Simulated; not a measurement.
{"formula": "SrAgSF", "space_group": "P4/nmm", "property": "point defect", "of": {"defect": "Cd on Ag's site"}, "method": {"name": "r²SCAN supercell at one k-point, searched from several starting structures in PBEsol, relaxed in VASP, given its energies by single points in our DFT code, corrected for its size, and set against HSE06's band edges", "program": "VASP 6.6.1 for the supercells' structures, with our DFT code for their energies, our DFT code for the band edges and the permittivity, and pydefect 0.10.1 for the correction", "known_error": "Twenty donors' levels were 0.15 eV from measured ones on average, but the seven deeper than 0.1 eV were 0.4 off and the worst 1.4; formation energies were 0.5 eV off for Schottky and Frenkel pairs, nearly all in halides, and a like calculation of neutral oxygen vacancies was 0.8 eV off. All those tests but the oxygen vacancies' had VASP's energies for the supercells, and not our DFT code's. The cells weren't relaxed again in our DFT code, which would usually change the energies only slightly."}, "notes": ["Charges from +1 to −1 were calculated, in a supercell of 64 atoms whose images lie 11.5 Å apart. There, at one mean-value k-point, away from Γ, VASP relaxed eleven defect structures with PBEsol, and then, with r²SCAN, the best at each charge that the defect held. A relaxation stops, often at its first step in the second functional, once it is predicted to gain under 4 meV more in the first or 8 meV in the second, and that gain is counted. One that runs out of steps may have up to 50 meV left. The size correction (after Kumagai and Oba) uses a static permittivity of 11 to 26 by axis.", "Only the nearest neighbours are listed, so longer bonds may be left out.", "The remaining notes are on the crystal's structure and ground state.", "r²SCAN puts Cu's and Ag's filled d levels too high, so such a compound's gap is typically 0.6 to 1.1 eV too narrow, and can close."], "caution": "Some of these results are doubtful; see the notes after them.", "structure": {"origin_choice": 2, "cell": {"a": 4.066, "c": 9.117}, "sites": [["Ag", "2a", 0.75, 0.25, 0], ["Sr", "2c", 0.25, 0.25, 0.345], ["S", "2c", 0.25, 0.25, 0.8067], ["F", "2b", 0.75, 0.25, 0.5]], "relaxed_in": "r²SCAN", "starting_structure": "a calculated one from the Materials Project"}, "values": {"host_band_gap_eV": 2.32, "stable_charges": [1, 0], "further_charges_may_be_stable": true, "transition_levels": [{"charges": "+1/0", "above_valence_band_eV": null, "below_conduction_band_eV": null}], "formation_energy_with_fermi_level_at_valence_band_top_eV": {"+1": -0.58, "0": null}, "formation_energy_with_fermi_level_in_mid_gap_eV": 0.58, "growth_for_these_energies": {"favours_the_defect": "most", "chemical_potentials_from_elements_at_0_K_eV": {"Cd": -1.12, "Ag": 0.0}, "in_equilibrium_with": ["elemental Ag", "solid SrF₂ from the Materials Project", "solid SrS from the Materials Project", "solid CdS from the Materials Project"]}}, "ground_state": {"method": "r²SCAN", "program": "our DFT code", "energy_above_hull_meV_per_atom": 0, "magnetic_order": "none"}, "notes_on_the_results": {"notes": ["The perfect crystal gains by a distortion that a defect or a carrier set off in another calculation, so it is probably unstable at 0 K, and these numbers are for the undistorted form.", "Aligned by the mean electrostatic potential, HSE06's valence-band top lies 0.47 eV below r²SCAN's, and its conduction-band bottom 0.16 eV above r²SCAN's, whose gap is 1.69 eV with the supercell's settings. Unless it is said below, a deep level stays put while those edges move, so its depth changes by that edge's shift.", "The formation energies and levels are from single points in our DFT code with r²SCAN, at the same k-point, on the structures that VASP relaxed: the perfect cell's and the defect's at charges of +1, 0 and −1. The elements' energies are our DFT code's too, as the chemical potentials are. The structures, the spins, the orbitals that decide which states count, the trapped electron's binding and the band masses are VASP's. So are r²SCAN's own gap and band edges above.", "The level (+1/0) isn't settled: at a charge of 0, the search for a trapped electron found only one that has at most a quarter of its orbital on any one atom, and whose depth this method can't give. It isn't known whether the defect can turn negative.", "At a charge of +1, it has 4 S at 2.59 Å and 4 Ag at 2.96 Å, where Ag had 4 S at 2.69 Å and 4 Ag at 2.88 Å.", "These further numbers aren't settled. A state at a charge of 0 isn't counted, since a carrier might trap itself more deeply. If it is counted, then by r²SCAN's own states, at +1, 0 and −1, (+1/0) lies 0.25 eV inside the conduction band. A carrier in a wide orbital is counted from its band edge there, and moves with it from r²SCAN to HSE06. The energy of an electron in a wide orbital depends on the cell. At its one k-point, the perfect crystal's lowest empty level lies 0.47 eV above the conduction-band bottom. At a charge of 0 the search for a trapped electron found one that is bound by 0.20 eV, but only 24% of it lies on its leading atom. The distortion that traps the electron costs 0.70 eV, so that its light would peak at 1.41 eV.", "These numbers aren't settled, and are only for information. With the Fermi level at the valence-band top, the formation energy came out at 1.72 eV or less at a charge of 0. A bound isn't a run's energy, but that of the next charge with a weakly bound carrier added.", "With the Fermi level at the valence-band top, the formation energy is 4.23 eV at a charge of −1. By these runs that charge is never stable, and in a larger cell the defect may not keep it.", "F₂ is taken as no richer than at 1000 K and 1 bar, and all else is at 0 K. With the Fermi level less than 0.58 eV above the valence-band top its energy is below zero, so it would form until it had pushed the Fermi level back.", "Another form of this crystal is 3 meV per atom lower, so this one may be unstable to a distortion that this supercell can't hold."]}, "run_times": {"this_property": ["Our DFT code, r²SCAN single point, 5 runs: from 5 s (8 atoms, 64 k-points) to 3.3 min (64 atoms, 1 k-point, spin-polarised) on 4 vCPUs, summing to 8.0 min.", "Our DFT code, HSE06 single point (8 atoms, 64 k-points): 16 s on 16 vCPUs (AMD EPYC).", "Our DFT code, r²SCAN single point with band energies (8 atoms, 128 k-points, bands at 4 k-points): 7 s on 4 vCPUs (AMD EPYC).", "Our DFT code, r²SCAN DFPT Γ-point phonons, permittivity and Born charges with their ground state (8 atoms, 100 k-points, further k-points of its own for the field's response): 27 s on 16 vCPUs (AMD EPYC).", "Our DFT code, r²SCAN DFPT Γ-point phonons with their ground state (8 atoms, 384 k-points): 41 s on 16 vCPUs (AMD EPYC).", "pydefect, finite-size charge corrections, 14 runs: 2 to 4 s each on 4 vCPUs, summing to 36 s.", "Its runs, timed or not, include those on the perfect crystal, and any on an element, but not those behind its hull of competing phases."]}}